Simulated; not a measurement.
{"formula": "KLiYF5", "space_group": "P2_1/c", "property": "electric field gradients and quadrupole couplings", "method": {"name": "r²SCAN", "program": "dft", "known_error": "In our tests on 74 crystals, 83 quadrupole couplings of various elements lay typically 10% from the measured ones, and within 25% four times in five, though small ones can be far off."}, "notes": ["The gradients are for atoms at rest. Vzz is the tensor's principal value of largest size. A coupling is the size of eQVzz/h, for the isotope's tabulated quadrupole moment Q (Stone, IAEA, INDC(NDS)-0833, 2021). A site's number counts its element's sites in the structure's order.", "The remaining notes are on the crystal's structure and ground state.", "The gap of a halide in r²SCAN is typically 25 to 35% too narrow, by our tests."], "caution": "Some of these results are doubtful; see the notes after them.", "structure": {"cell": {"a": 6.447, "b": 11.697, "c": 6.269, "beta": 113.58}, "sites": [["K", "4e", 0.0551, 0.1508, 0.0408], ["Li", "4e", 0.4394, 0.745, 0.5391], ["Y", "4e", 0.3176, 0.5026, 0.18], ["F", "4e", 0.044, 0.5095, 0.8249], ["F", "4e", 0.276, 0.6966, 0.2218], ["F", "4e", 0.2908, 0.175, 0.7834], ["F", "4e", 0.3345, 0.5331, 0.549], ["F", "4e", 0.4619, 0.1058, 0.4627]], "relaxed_in": "r²SCAN", "starting_structure": "a measured one from the Crystallography Open Database"}, "values": {"sites": {"K": {"Vzz_1e21_V_per_m2": -1.15, "asymmetry": 0.7, "isotope": "39K", "quadrupole_coupling_size_MHz": 1.68, "highest_NQR_line_MHz": 0.904}, "Li": {"Vzz_1e21_V_per_m2": 0.08, "asymmetry": 0.63, "Vzz_axis": "at 80° to its shortest bond (to F)", "isotope": "7Li", "quadrupole_coupling_size_MHz": 0.078, "highest_NQR_line_MHz": 0.041}, "Y": {"Vzz_1e21_V_per_m2": -3.09, "asymmetry": 0.81}, "F1": {"Vzz_1e21_V_per_m2": 2.42, "asymmetry": 0.55}, "F2": {"Vzz_1e21_V_per_m2": 1.33, "asymmetry": 0.75}, "F3": {"Vzz_1e21_V_per_m2": 1.81, "asymmetry": 0.82}, "F4": {"Vzz_1e21_V_per_m2": 2.0, "asymmetry": 0.56}, "F5": {"Vzz_1e21_V_per_m2": 2.52, "asymmetry": 0.44}}}, "ground_state": {"method": "r²SCAN", "program": "dft", "energy_above_hull_meV_per_atom": 0, "magnetic_order": "none"}, "notes_on_the_results": {"notes": ["Where the asymmetry is near 1, Vzz's sign and axis say little."]}, "run_times": {"this_property": ["r²SCAN single point with electric field gradients (32 atoms, 96 k-points): 14 s on 16 vCPUs (AMD EPYC)."]}}